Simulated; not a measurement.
{"formula": "V3CrPt12", "space_group": "P4/mmm", "property": "plasma frequency and Fermi velocity", "method": {"name": "r²SCAN", "program": "The DFT code and BoltzTraP2 26.3.1", "known_error": "In our tests on 28 metals, its plasma frequencies missed the measured ones by 13% in the median and were mostly too high, most of all in the magnets Fe and FeSn, at 1.7 and 2.6 times the measured."}, "notes": ["BoltzTraP2 interpolated the bands from 3876 irreducible k-points. The sums over the Fermi surface are at 300 K, without spin–orbit coupling. The plasma frequency is Drude's, unscreened. All electrons are taken to have one mean free path λ, which isn't calculated. Correlations that make electrons heavier are left out.", "These are the figures of the magnetic order that is given, and can change much with that order.", "The remaining notes are on the crystal's structure and ground state.", "r²SCAN can give a metal moments that are too large, or that the real one lacks, and can choose the wrong order."], "values": {"plasma_frequency_eV": 3.79, "rms_fermi_velocity_1e5_m_per_s": 2.9, "resistivity_times_mean_free_path_1e-16_ohm_m2": 11.5, "lowest_plasma_frequency_eV": 3.27, "highest_plasma_frequency_eV": 4.02, "resistivity_times_mean_free_path_along_best_axis_1e-16_ohm_m2": 10.4, "resistivity_times_mean_free_path_along_worst_axis_1e-16_ohm_m2": 14.7, "spin_polarisation_of_current_percent": 9}, "structure": {"cell": {"a": 3.895, "c": 15.597}, "sites": [["V", "1a", 0, 0, 0], ["V", "2g", 0, 0, 0.2525], ["Cr", "1b", 0, 0, 0.5], ["Pt", "1c", 0.5, 0.5, 0], ["Pt", "1d", 0.5, 0.5, 0.5], ["Pt", "2h", 0.5, 0.5, 0.2489], ["Pt", "4i", 0, 0.5, 0.1247], ["Pt", "4i", 0, 0.5, 0.3726]], "relaxed_in": "r²SCAN", "starting_structure": "a calculated one from the Alexandria database"}, "ground_state": {"method": "r²SCAN", "program": "dft", "energy_above_hull_meV_per_atom": 0, "magnetic_order": "ferromagnetic"}, "notes_on_the_results": {"notes": ["The plasma frequency is 4.02 eV in the ab plane and 3.27 along c, with a root mean square of 3.79.", "The resistivity times λ is 10.4 × 10⁻¹⁶ Ω m² in the ab plane and 14.7 along c, with a harmonic mean of 11.5.", "The mean plasma frequency is 2.80 eV for the majority spin and 2.55 eV for the minority spin, which add in squares. In these sums the two spins have 0.76 and 0.21 states per eV and atom, with root-mean-square velocities of 2.42 and 4.20 × 10⁵ m/s. With one relaxation time, the current's spin polarisation is 9%, in favour of the majority spin."]}, "run_times": {"this_property": ["r²SCAN single point with band energies, 36 runs (16 atoms, 864 k-points, spin-polarised): from 39 s (bands at 44 k-points) to 5.7 min (bands at 244 k-points) on 16 vCPUs, summing to 56 min.", "BoltzTraP2, band interpolation and Boltzmann transport, 5 runs (16 atoms): from 11 s (37 bands, 44 irreducible k-points) to 47 s (37 bands, 1,467 irreducible k-points) on 4 vCPUs (AMD EPYC), summing to 1.8 min.", "BoltzTraP2, band interpolation and Boltzmann transport (16 atoms, 37 bands, 3,876 irreducible k-points): 1.9 min on 32 vCPUs (AMD EPYC).", "Together these used 16 vCPU-hours."]}}